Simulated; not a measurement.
{"material": "amorphous Ti₆₉Nb₂₀Si₆La₅ oxide", "nominal_atomic_percent": {"La": 1.63, "Nb": 6.5, "O": 67.48, "Si": 1.95, "Ti": 22.44}, "how_its_cells_were_made": "The learned potential PET-MAD-S 1.6 cooled 6 melts of about 99 atoms (starting temperature 2900 to 3200 K) at 64 to 70 K/ps, with its pressure corrected to DFT's, to 45% of their starting temperature, and then to 300 K in a few ps. VASP, in r²SCAN+rVV10 without spin, then relaxed each glass's atoms and volume at 0 K. Springs kept the hot anions from pairing. So fast a quench leaves more disorder than a real glass has, and the composition may really crystallise or unmix.", "cell": "Number 6 of 6. One cell's values scatter about the glass's.", "atoms_in_the_cell": {"La": 2, "Nb": 6, "O": 66, "Si": 2, "Ti": 22}, "structure": {"method": "A learned potential's quench, last relaxed in r²SCAN+rVV10 by our DFT code.", "cubic_cell_side_angstrom": 10.658, "positions_angstrom": {"La": [[10.17, 8.3, 8.2], [10.29, 3.42, 7.76]], "Nb": [[1.55, 8.03, 3.13], [2.31, 5.5, 4.94], [4.67, 1.86, 3.98], [9.88, 5.91, 5.36], [6.64, 7.83, 2.06], [4.78, 1.4, 0.81]], "O": [[4.68, 7.51, 6.26], [10.19, 1.97, 5.48], [2.31, 3.89, 8.6], [6.34, 5.37, 5.68], [2.81, 1.31, 3.66], [6.69, 9.43, 6.65], [3.06, 6.07, 9.67], [6.13, 3.39, 3.84], [1.8, 2.11, 6.57], [6.69, 1.8, 0.42], [5.08, 0.03, 10.08], [4.37, 2.94, 2.23], [10.6, 1.3, 8.46], [4.75, 7.82, 2.24], [5.66, 0.52, 4.86], [0.62, 2.28, 2.75], [2.45, 10.09, 6.28], [8.86, 4.66, 6.4], [0.56, 0.2, 4.12], [5.09, 3.77, 7.74], [6.87, 8.46, 3.8], [8.95, 1.3, 10.6], [2.96, 0.57, 0.73], [4.09, 9.33, 8.13], [10.49, 7.55, 0.05], [5.16, 0.6, 2.43], [6.56, 5.76, 2.54], [1.83, 4.13, 0.91], [8.67, 5.04, 4.01], [9.25, 9.69, 9.95], [5.08, 1.24, 7.54], [0.17, 5.8, 8.87], [10.46, 10.2, 6.59], [0.66, 6.14, 4.03], [7.58, 9.4, 1.22], [10.39, 8.31, 2.8], [7.28, 2.57, 6.2], [5.97, 6.47, 8.39], [8.44, 7.07, 1.61], [0.14, 10.22, 1.24], [0.84, 1.77, 0.43], [7.2, 0.73, 8.62], [4.27, 2.86, 10.24], [4.33, 5.23, 1.02], [8.56, 10.62, 4.7], [6.83, 8.98, 9.18], [0.76, 5.31, 6.42], [8.36, 6.89, 9.36], [3.22, 5.43, 6.68], [3.91, 5.36, 3.93], [7.84, 3.27, 8.83], [3.23, 8.56, 10.56], [9.43, 7.48, 6.04], [1.86, 7.6, 7.64], [9.97, 3.77, 10.2], [2.28, 6.91, 1.85], [7.84, 4.92, 0.29], [4.06, 2.62, 5.59], [2.41, 7.62, 4.88], [1.28, 9.96, 9.15], [5.97, 7.25, 0.19], [8.82, 3.27, 1.87], [10.2, 5.3, 1.49], [2.85, 1.11, 8.54], [1.75, 3.82, 4.44], [2.26, 9.6, 2.63]], "Si": [[10.03, 0.34, 5.23], [6.79, 7.36, 9.45]], "Ti": [[10.6, 0.5, 10.12], [3.61, 2.52, 7.45], [7.39, 4.07, 5.15], [6.93, 9.89, 4.95], [3.83, 7.11, 0.81], [9.58, 8.65, 1.14], [1.43, 0.47, 7.49], [6.51, 2.5, 7.81], [8.41, 5.08, 2.11], [5.76, 10.15, 8.04], [9.64, 5.83, 10.38], [1.31, 2.05, 4.6], [5.03, 4.68, 2.68], [3.16, 4.25, 10.4], [1.96, 5.77, 8.25], [7.59, 0.01, 10.28], [5.13, 5.91, 6.9], [3.09, 8.46, 6.59], [3.21, 10.12, 9.75], [0.2, 3.4, 1.28], [8.09, 3.06, 0.01], [1.44, 0.62, 2.07]]}}, "density": {"method": "The volume that VASP's r²SCAN+rVV10 gave after the learned potential's quench.", "known_error": "It was 4% from the measured density (root mean square) in 45 oxide glasses and dense films.", "g_per_cm3": 4.12}, "thermal_conductivity": {"method": "Calculated by the harmonic theory of Allen and Feldman, in r²SCAN+rVV10 without spin, by our plane-wave PAW DFT code. That relaxed the cell's atoms again at its volume, to 0.003 eV/Å, and found its force constants by perturbation theory, at 500 eV and Γ. They were interpolated to 4×4×4 wavevectors, with the long-ranged forces of the Born charges. A mode's diffusivity sums its couplings to the others by the heat flux, and we gave that sum's delta function a Gaussian's standard deviation of 1.2 meV, which is four spacings of the lower half of the modes. The modes have Bose–Einstein statistics, and the structure is frozen at every temperature. Anharmonicity, the long free paths of sound waves, any electrons' heat and a film's interfaces are left out.", "known_error": "It usually reads low, and it failed its check on films. For about 55 bulk oxide glasses at room temperature, it gave a median 0.8 of the measured value, and 0.65 to 1.1 for eight in ten. About a quarter of those were measured as diffusivities, which we multiplied by our own heat capacities. For 19 oxide and nitride films the median was 0.8 too, but that range was 0.5 to 1.6, and it predicted the changes between one laboratory's films no better than assuming none. In–Zn and In–Ga–Zn oxides read 0.45 to 0.75, and no oxide of Hf or Zr could be checked. Other temperatures are nearly unchecked, and the cold values can be much lower still, as Si₃N₄'s was at 100 K.", "at_300_k_w_per_m_k": 0.998, "along_x_y_and_z_at_300_k_w_per_m_k": [1.03, 0.979, 0.98], "by_temperature_w_per_m_k": {"100 K": 0.456, "150 K": 0.661, "200 K": 0.811, "250 K": 0.919, "300 K": 0.998, "400 K": 1.1, "500 K": 1.16, "600 K": 1.19}}, "dielectric_response": {"method": "Perturbation theory in r²SCAN+rVV10 by our DFT code, on a shifted 2×2×2 mesh, with the ions' part from the harmonic modes at Γ. One soft mode can dominate that part in a cell.", "known_error": "These weren't themselves checked against measurements. In 356 oxide cells both constants were a median 2% above those of a method in VASP, whose static constant erred by about 25% against measured oxides. That one was 1.6 to 1.8 times too high for five of nine films with much La or Zr, and only 0.4 to 0.6 of the four highest measured constants, those of Nb₂O₅, SrTa₂O₆, LaLuO₃ and a bismuth borate.", "electronic_dielectric_constant": 5.04, "static_dielectric_constant": 26.5, "mean_born_charges_e": {"La": 4.45, "Nb": 6.25, "O": -2.58, "Si": 4.08, "Ti": 5.27}}, "run_times": ["r²SCAN+rVV10 relaxation, perturbation theory with a field and Allen–Feldman sums in our DFT code (98 atoms): 433 s on 16 vCPUs (AMD EPYC)."]}